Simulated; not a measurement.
{"molecule": "Pt(CO)3(NMe3)", "what": "How tricarbonyl(trimethylamine)platinum ionises, takes up an electron and breaks into ions, in the gas", "formula": "C6H9NO3Pt", "ligands": {"CO": "carbonyl", "NMe3": "trimethylamine"}, "about": "Each species is calculated as one molecule in vacuum, in its lowest form found. Molecules are chosen to fill series, and some have never been made.", "series": ["The ions of M(CO)3(NMe3), in the gas", "The ions of Pt(CO)3L (L neutral), in the gas", "Ions by the loss of CO from M(CO)3(NMe3), in the gas", "Ions by the loss of CO from Pt(CO)3L (L neutral), in the gas", "Ions by the loss of NMe3 from M(CO)3(NMe3), in the gas", "Ions by the loss of L from Pt(CO)3L (L neutral), in the gas"], "method": {"program": "PySCF 2.15.1, with density fitting. Our own code converges most of its orbitals, by direct minimisation, moves the atoms, and does some of its sums in a faster order.", "structures": "Relaxed in ωB97X-D3(BJ) and def2-TZVP (def2-SVP on C and H past 12 atoms), with core potentials beyond Kr, and with diffuse s and p functions for an anion. Differences of its forces gave the harmonic vibrations. Hirshfeld's charges and spins rest on spherical, spin-restricted Hartree–Fock atoms in their ground configurations, with fractional fillings.", "search": "A neutral's shapes, conformers and spins were searched with the learned potential OrbMol-v2, and then with DFT. Each ion was relaxed in its likely spins, first in def2-SVP, from the neutral's structure, from forms that the potential proposed and, with up to 8 atoms, from stretched and bent ones. It's the lowest form that any start reached, even if its bonds changed. Other isomers weren't searched for, and may lie lower.", "energies": "Differences of single points on those structures, with all electrons and scalar relativity (X2C), in x2c-TZVPPall with diffuse s, p and d functions (on H, x2c-TZVPall with a diffuse s). Each electronic state is the lowest found in ωB97X-D3(BJ), and the other methods start from it. Open shells are unrestricted, and so is a singlet where that was found to lower it. The main method is ωB97M-V, whose VV10 term is added after convergence, and B2GP-PLYP is a double hybrid. Each species has the spin that is lowest in ωB97M-V, unless all three other functionals put another lower. PBE0, and r²SCAN more so, tend to spread a hole or an extra electron too widely, which makes such ions too stable. An anion counts only if it holds its electron, in ωB97M-V and at its own structure, since the energy of one that doesn't depends on the basis.", "shared_terms": "Every method's value includes the same spin–orbit shift, from two-component X2C with Boettger's screening, in a split-valence basis, with 30% exact and 70% non-collinear Slater exchange, whose spin part is scaled where a transition metal's spin would otherwise change. In tests that scaling itself lowered a state by up to 0.14 eV (2% of an ionisation energy), and which states had it isn't recorded. The shift can also miss much of a degenerate level's lowering, which matters most in small radicals of heavy metals. Adiabatic values and thresholds are for 0 K, with the same unscaled zero-point energies. Vertical ones have none. An affinity is positive where the anion lies below the neutral.", "neutrals_whose_search_was_refined_in_PBE0-D3(BJ)_in_dft": ["Pt(CO)3(NMe3)", "Pt(CO)2(NMe3)", "CO", "Pt(CO)3", "NMe3"]}, "checks_against_measurements": ["On 24 measured vertical ionisation energies of transition metals' compounds (d⁰ and d¹⁰ halides and oxides, metallocenes and two carbonyls), ωB97M-V is off by a mean of 0.22 eV (2.3%), which passes the limit of 5% that was set beforehand, as do its trends. It had no case like this one, so this counts as unchecked.", "On 23 measured adiabatic ionisation energies of transition metals' compounds (small oxides, carbonyls, Cp compounds and three monofluorides), ωB97M-V is off by a mean of 0.22 eV (2.9%), which passes the limit of 5% that was set beforehand, as do its trends. It had no case like this one, so this counts as unchecked.", "On 36 measured adiabatic electron affinities of transition metals' compounds (mostly oxides and carbonyls, with only two halides), ωB97M-V is off by a mean of 0.20 eV (9.8%), which passes the limit of 12% that was set beforehand, as do its trends. It had no case like this one, so this counts as unchecked.", "On 14 measured vertical detachment energies (two thirds of them of metal halides' closed-shell anions), ωB97M-V is off by a mean of 0.13 eV (2.7%), but that is too few to judge. It gave no value for 1 more. Its mean signed error is -2.0%, and its largest is 0.22 eV. Its differences between related molecules are 17% off, and 5 of the 5 that are clearly not zero have the right sign. The other methods' mean errors are PBE0-D3(BJ) 11.1% on 14, r²SCAN-D4 15.0% on 14, B2GP-PLYP-D3(BJ) 5.4% on 14, CCSD(T) 1.2% on 14.", "On 16 measured thresholds of dissociative ionisation (of halomethanes, three hydrides and three carbonyls), ωB97M-V is off by a mean of 0.25 eV (2.1%), which passes the limit of 3% that was set beforehand, as do its trends. It had no case like this one, so this counts as unchecked.", "Vertical affinities and the other thresholds have no check of their own."], "check_of_the_search": "120 of these molecules, of up to 25 atoms, were drawn at random and calculated again from other starts, with twice the search. Of 63 main-group ones, 59 kept their ionisation energies and adiabatic affinity within 0.05 eV (about 0.5% of an ionisation energy), and in 1 a value changed by over 0.2 eV or only one search found the ion. Of 57 with a transition metal, 54 kept their ionisation energies and adiabatic affinity within 0.05 eV (about 0.5% of an ionisation energy), and in none a value changed by over 0.2 eV or only one search found the ion.", "check_in_a_second_code": "Psi4 1.11 repeated ωB97M-V's single points for 56 small molecules drawn at random, from its own first guess and with no search for the electronic state. Of 99 adiabatic ionisation energies and affinities, 88 agree within 0.02 eV (about 0.2% of an ionisation energy, or 1% of an affinity), and 9 differ by over 0.1 eV. In 8 of those Psi4's total energies are the higher, as they would be if it stopped in a higher state. The median difference is 0.3 meV. ", "doubts": ["Some of these results are doubtful; see the notes after them."], "ionisation": {"vertical_ionisation_energy": {"eV": {"ωB97M-V": 7.95, "PBE0-D3(BJ)": 7.86, "r²SCAN-D4": 7.8, "B2GP-PLYP-D3(BJ)": 8.06}, "agreement": "They agree on its sign, and span 0.26 eV (3% of ωB97M-V's).", "of_which_eV": {"spin–orbit": -0.03}}, "adiabatic_ionisation_energy": {"eV": {"ωB97M-V": 7.19, "PBE0-D3(BJ)": 7.28, "r²SCAN-D4": 7.37, "B2GP-PLYP-D3(BJ)": 7.42}, "agreement": "They agree on its sign, and span 0.23 eV (3% of ωB97M-V's).", "of_which_eV": {"zero-point": 0.04, "spin–orbit": 0.02}}, "the_ion's_relaxation_from_the_neutral's_structure_in_ωB97M-V_eV": -0.85, "the_orbital_that_is_emptied_in_ωB97M-V": {"percent_on": {"Pt 5d": 42, "N 2p": 27, "C 2p": 8, "H 1s": 7, "O 2p": 4}, "rms_radius_Å": 2.0, "without_that_electron_it_is_a": "doublet"}}, "attachment": {"adiabatic_electron_affinity": {"the_ion_is": "loosely held pieces", "eV": {"ωB97M-V": 0.94, "PBE0-D3(BJ)": 1.23, "r²SCAN-D4": 1.33, "B2GP-PLYP-D3(BJ)": 0.99}, "agreement": "They agree on its sign, and span 0.39 eV (41% of ωB97M-V's).", "of_which_eV": {"zero-point": 0.06, "spin–orbit": -0.04}}, "anion's_vertical_detachment_energy": {"the_ion_is": "loosely held pieces", "eV": {"ωB97M-V": 1.38, "PBE0-D3(BJ)": 1.61, "r²SCAN-D4": 1.72, "B2GP-PLYP-D3(BJ)": 1.47}, "agreement": "They agree on its sign, and span 0.34 eV (25% of ωB97M-V's).", "of_which_eV": {"spin–orbit": 0.01}}, "the_extra_electron's_orbital_in_the_relaxed_anion_in_ωB97M-V": {"percent_on": {"C 2p": 62, "O 2p": 23, "beyond the free atoms' filled and partly filled shells": 14}, "rms_radius_Å": 2.4, "without_that_electron_it_is_a": "singlet"}, "notes": ["At the neutral's structure, Pt(CO)3(NMe3)⁻ isn't bound in these calculations, so no vertical affinity is given.", "Pt(CO)3(NMe3)⁻ has 1 stretched or broken Pt–N bond (4.72 Å). Without the long bond, its pieces are C3O3Pt (Hirshfeld charge -0.91) and C3H9N (Hirshfeld charge -0.09).", "A spectrum is unlikely to show the adiabatic value, since that form is so unlike the neutral, and a barrier may lie between them.", "With its dipole of 4.1 D in ωB97M-V, the neutral may hold an electron very weakly at its own structure, farther out than these bases reach."]}, "breaking": {"a_threshold_is": "The least energy that an electron has to bring, for two parts at rest in their lowest forms. An ion can appear later than that, since no barrier or rate of breaking is calculated, and attachment happens only at the molecule's resonances, which aren't calculated either. A negative threshold means that the step gives out energy. To break a bond into neutrals or an ion pair, an electron usually has to excite the molecule first, which can take several eV more than the energy given. Only the breaks that are listed were calculated, and another, such as one within a ligand or the loss of H2 or HX, may need less.", "breaks": [{"parts": [{"species": "Pt(CO)2(NMe3)", "name": "dicarbonyl(trimethylamine)platinum", "spins": {"Pt(CO)2(NMe3)": "singlet", "Pt(CO)2(NMe3)⁺": "doublet", "Pt(CO)2(NMe3)⁻": "doublet"}, "in_ωB97M-V_eV": {"adiabatic ionisation energy": 7.02, "adiabatic electron affinity, to Pt(CO)2(NMe3)⁻ (as loosely held pieces)": 0.46}, "notes": ["Pt(CO)2(NMe3)⁻ has 1 stretched or broken Pt–N bond (4.35 Å). Without the long bond, its pieces are C2O2Pt (Hirshfeld charge -0.89) and C3H9N (Hirshfeld charge -0.11)."]}, {"species": "CO", "name": "carbon monoxide", "spins": {"CO": "singlet", "CO⁺": "doublet"}, "in_ωB97M-V_eV": {"adiabatic ionisation energy": 14.21}, "notes": ["No form of CO⁻ was found that holds its electron and lies less than 1 eV above CO, in ωB97X-D3(BJ) and without zero-point energy."]}], "thresholds": [{"bond dissociation energy at 0 K": "Pt(CO)3(NMe3) → Pt(CO)2(NMe3) + CO", "eV": {"ωB97M-V": 0.69, "PBE0-D3(BJ)": 0.87, "r²SCAN-D4": 0.97, "B2GP-PLYP-D3(BJ)": 0.77}, "agreement": "They agree on its sign, and span 0.28 eV (41% of ωB97M-V's).", "of_which_eV": {"zero-point": -0.05, "spin–orbit": 0.08}}, {"dissociative ionisation": "e⁻ + Pt(CO)3(NMe3) → Pt(CO)2(NMe3)⁺ + CO + 2 e⁻", "eV": {"ωB97M-V": 7.71, "PBE0-D3(BJ)": 8.01, "r²SCAN-D4": 8.21, "B2GP-PLYP-D3(BJ)": 8.07}, "agreement": "They agree on its sign, and span 0.50 eV (6% of ωB97M-V's).", "of_which_eV": {"zero-point": -0.04, "spin–orbit": 0.06}, "dissociation_energy_of_Pt(CO)3(NMe3)⁺_into_these_in_ωB97M-V_eV": 0.51}, {"dissociative ionisation": "e⁻ + Pt(CO)3(NMe3) → Pt(CO)2(NMe3) + CO⁺ + 2 e⁻", "eV": {"ωB97M-V": 14.9, "PBE0-D3(BJ)": 14.85, "r²SCAN-D4": 14.8, "B2GP-PLYP-D3(BJ)": 14.8}, "agreement": "They agree on its sign, and span 0.10 eV (1% of ωB97M-V's).", "of_which_eV": {"zero-point": -0.05, "spin–orbit": 0.08}, "dissociation_energy_of_Pt(CO)3(NMe3)⁺_into_these_in_ωB97M-V_eV": 7.71}, {"dissociative attachment": "e⁻ + Pt(CO)3(NMe3) → Pt(CO)2(NMe3)⁻ (as loosely held pieces) + CO", "eV": {"ωB97M-V": 0.23, "PBE0-D3(BJ)": 0.2, "r²SCAN-D4": 0.28, "B2GP-PLYP-D3(BJ)": 0.4}, "agreement": "They agree on its sign, and span 0.20 eV (87% of ωB97M-V's).", "of_which_eV": {"zero-point": -0.14, "spin–orbit": 0.08}, "dissociation_energy_of_Pt(CO)3(NMe3)⁻_into_these_in_ωB97M-V_eV": 1.17}, {"ion pair": "e⁻ + Pt(CO)3(NMe3) → Pt(CO)2(NMe3)⁻ (as loosely held pieces) + CO⁺ + e⁻", "eV": {"ωB97M-V": 14.44, "PBE0-D3(BJ)": 14.17, "r²SCAN-D4": 14.11, "B2GP-PLYP-D3(BJ)": 14.42}, "agreement": "They agree on its sign, and span 0.33 eV (2% of ωB97M-V's).", "of_which_eV": {"zero-point": -0.14, "spin–orbit": 0.08}}]}, {"parts": [{"species": "Pt(CO)3", "name": "tricarbonylplatinum", "spins": {"Pt(CO)3": "singlet", "Pt(CO)3⁺": "doublet", "Pt(CO)3⁻": "doublet"}, "in_ωB97M-V_eV": {"adiabatic ionisation energy": 8.4, "adiabatic electron affinity": 1.12}}, {"species": "NMe3", "name": "trimethylamine", "spins": {"NMe3": "singlet", "NMe3⁺": "doublet"}, "in_ωB97M-V_eV": {"adiabatic ionisation energy": 7.72}, "notes": ["No form of NMe3⁻ was found that holds its electron and lies less than 1 eV above NMe3, in ωB97X-D3(BJ) and without zero-point energy."]}], "thresholds": [{"bond dissociation energy at 0 K": "Pt(CO)3(NMe3) → Pt(CO)3 + NMe3", "eV": {"ωB97M-V": 0.39, "PBE0-D3(BJ)": 0.42, "r²SCAN-D4": 0.52, "B2GP-PLYP-D3(BJ)": 0.55}, "agreement": "They agree on its sign, and span 0.16 eV (41% of ωB97M-V's).", "of_which_eV": {"zero-point": -0.06, "spin–orbit": 0.09}}, {"dissociative ionisation": "e⁻ + Pt(CO)3(NMe3) → Pt(CO)3⁺ + NMe3 + 2 e⁻", "eV": {"ωB97M-V": 8.78, "PBE0-D3(BJ)": 8.99, "r²SCAN-D4": 9.23, "B2GP-PLYP-D3(BJ)": 9.21}, "agreement": "They agree on its sign, and span 0.45 eV (5% of ωB97M-V's).", "of_which_eV": {"zero-point": -0.05, "spin–orbit": 0.08}, "dissociation_energy_of_Pt(CO)3(NMe3)⁺_into_these_in_ωB97M-V_eV": 1.59}, {"dissociative ionisation": "e⁻ + Pt(CO)3(NMe3) → Pt(CO)3 + NMe3⁺ + 2 e⁻", "eV": {"ωB97M-V": 8.11, "PBE0-D3(BJ)": 7.98, "r²SCAN-D4": 7.98, "B2GP-PLYP-D3(BJ)": 8.26}, "agreement": "They agree on its sign, and span 0.28 eV (3% of ωB97M-V's).", "of_which_eV": {"zero-point": -0.1, "spin–orbit": 0.09}, "dissociation_energy_of_Pt(CO)3(NMe3)⁺_into_these_in_ωB97M-V_eV": 0.92}, {"dissociative attachment": "e⁻ + Pt(CO)3(NMe3) → Pt(CO)3⁻ + NMe3", "eV": {"ωB97M-V": -0.74, "PBE0-D3(BJ)": -1.01, "r²SCAN-D4": -1.11, "B2GP-PLYP-D3(BJ)": -0.77}, "agreement": "They agree on its sign, and span 0.37 eV (50% of ωB97M-V's).", "of_which_eV": {"zero-point": -0.07, "spin–orbit": 0.06}, "dissociation_energy_of_Pt(CO)3(NMe3)⁻_into_these_in_ωB97M-V_eV": 0.21}, {"ion pair": "e⁻ + Pt(CO)3(NMe3) → Pt(CO)3⁻ + NMe3⁺ + e⁻", "eV": {"ωB97M-V": 6.99, "PBE0-D3(BJ)": 6.55, "r²SCAN-D4": 6.36, "B2GP-PLYP-D3(BJ)": 6.93}, "agreement": "They agree on its sign, and span 0.63 eV (9% of ωB97M-V's).", "of_which_eV": {"zero-point": -0.11, "spin–orbit": 0.06}}]}], "notes": ["In ωB97M-V the lowest dissociative ionisation here is e⁻ + Pt(CO)3(NMe3) → Pt(CO)2(NMe3)⁺ + CO + 2 e⁻, at 7.71 eV. Another is lower in PBE0-D3(BJ) and r²SCAN-D4.", "In ωB97M-V the lowest dissociative attachment here is e⁻ + Pt(CO)3(NMe3) → Pt(CO)3⁻ + NMe3, at -0.74 eV. It's the lowest in the other methods too."]}, "structures": [{"species": "Pt(CO)3(NMe3)", "spin": "singlet", "in_ωB97X-D3(BJ)": {"parts": [{"part": "Pt", "count": 1, "Hirshfeld_charge_e": 0.13}, {"part": "CO", "count": 3, "distances_Å": {"Pt–C": 1.938}, "Hirshfeld_charge_e": -0.08}, {"part": "NMe3", "count": 1, "distances_Å": {"Pt–N": 2.494}, "Hirshfeld_charge_e": 0.11}], "angles_degrees": {"C–Pt–C": [116, 117], "C–Pt–N": [100, 101]}, "zero_point_energy_eV": 3.985, "atoms_Å": "Pt 0.000 0.000 0.000; C -1.278 -0.849 -1.184; O -2.032 -1.291 -1.920; C -0.688 1.397 1.154; O -1.100 2.259 1.781; C 1.789 0.249 -0.703; O 2.820 0.437 -1.159; C 1.260 -1.288 2.727; N 0.414 -1.818 1.656; C -0.873 -2.261 2.196; C 1.088 -2.925 0.975; H 0.754 -0.443 3.215; H 1.480 -2.061 3.491; H 2.207 -0.925 2.305; H -1.508 -2.634 1.380; H -0.743 -3.068 2.945; H -1.386 -1.413 2.672; H 0.460 -3.290 0.151; H 2.041 -2.575 0.553; H 1.293 -3.765 1.670"}}, {"species": "Pt(CO)3(NMe3)⁺", "spin": "doublet", "⟨S²⟩_in_ωB97M-V": 0.75, "starts_relaxed": {"by the learned potential": 24, "by DFT": 2}, "in_ωB97X-D3(BJ)": {"parts": [{"part": "Pt", "count": 1, "Hirshfeld_charge_e": 0.31, "Hirshfeld_spin": 0.47}, {"part": "CO", "count": 1, "distances_Å": {"Pt–C": 1.966}, "Hirshfeld_charge_e": 0.11, "Hirshfeld_spin": 0.14}, {"part": "CO", "count": 2, "distances_Å": {"Pt–C": 2.004}, "Hirshfeld_charge_e": 0.12, "Hirshfeld_spin": 0.13}, {"part": "NMe3", "count": 1, "distances_Å": {"Pt–N": 2.234}, "Hirshfeld_charge_e": 0.35, "Hirshfeld_spin": 0.12}], "angles_degrees": {"C–Pt–C": [94, 95, 150], "C–Pt–N": [92, 155]}, "zero_point_energy_eV": 4.021, "atoms_Å": "Pt 0.000 0.000 0.000; C -1.007 0.559 -1.593; O -1.513 1.011 -2.495; C -1.102 1.083 1.276; O -1.838 1.668 1.900; C 1.713 -0.290 -0.994; O 2.588 -0.488 -1.679; C 1.485 -0.763 2.602; N 0.590 -1.420 1.620; C -0.638 -1.897 2.304; C 1.282 -2.596 1.037; H 0.971 0.093 3.059; H 1.769 -1.477 3.392; H 2.390 -0.403 2.095; H -1.318 -2.350 1.571; H -0.376 -2.648 3.067; H -1.142 -1.059 2.803; H 0.648 -3.058 0.269; H 2.237 -2.289 0.592; H 1.491 -3.338 1.826"}}, {"species": "Pt(CO)3(NMe3)⁻", "spin": "doublet", "⟨S²⟩_in_ωB97M-V": 0.76, "starts_relaxed": {"by the learned potential": 20, "by DFT": 2}, "in_ωB97X-D3(BJ)": {"parts": [{"part": "Pt", "count": 1, "Hirshfeld_charge_e": -0.01, "Hirshfeld_spin": 0.17}, {"part": "CO", "count": 3, "distances_Å": {"Pt–C": 1.905}, "Hirshfeld_charge_e": -0.29, "Hirshfeld_spin": 0.25}, {"part": "NMe3", "count": 1, "distances_Å": {"Pt–N": 4.722}, "Hirshfeld_charge_e": -0.09, "Hirshfeld_spin": 0.05}], "angles_degrees": {"C–Pt–C": [120], "C–Pt–N": [69, 97, 102]}, "zero_point_energy_eV": 3.923, "atoms_Å": "Pt 0.000 0.000 0.000; C 0.901 1.641 0.355; O 1.415 2.664 0.562; C -0.890 -0.924 1.412; O -1.447 -1.476 2.271; C -0.053 -0.695 -1.775; O -0.100 -1.106 -2.863; C -2.523 3.232 0.630; N -2.830 3.713 -0.709; C -3.145 5.126 -0.702; C -1.743 3.417 -1.632; H -2.273 2.161 0.596; H -3.396 3.376 1.288; H -1.653 3.760 1.080; H -3.420 5.458 -1.717; H -2.292 5.756 -0.356; H -4.001 5.320 -0.035; H -1.516 2.341 -1.610; H -0.808 3.960 -1.371; H -2.036 3.701 -2.657"}}], "notes_on_the_results": {"doubts": ["ωB97M-V lies 0.30 eV outside the other functionals' range for e⁻ + Pt(CO)3(NMe3) → Pt(CO)2(NMe3)⁺ + CO + 2 e⁻, so the main value is unsure. In smaller compounds of transition metals where it did so, CCSD(T) usually lay towards the others."]}, "run_times": ["ωB97X-D3(BJ) relaxations of a neutral species, with its vibrations, and its single points in four functionals and with spin–orbit coupling, and its ions at that structure, its Hartree–Fock orbitals and its dipole in small fields, in PySCF (20 atoms): 1,392 s on 16 vCPUs (AMD EPYC).", "search over the ions' shapes, conformers and spins, with the learned potential OrbMol-v2, 4 runs (7 to 20 atoms): 20 to 129 s each on 4 vCPUs (AMD EPYC).", "ωB97X-D3(BJ) relaxations of a cation, with its vibrations, and its single points in four functionals and with spin–orbit coupling, in PySCF (20 atoms): 1,632 s on 16 vCPUs (AMD EPYC).", "ωB97X-D3(BJ) relaxations of an anion, with its vibrations, and its single points in four functionals and with spin–orbit coupling, in PySCF (20 atoms): 2,314 s on 16 vCPUs (Intel Xeon).", "ωB97X-D3(BJ) relaxations of a neutral species, with its vibrations, and its single points in four functionals and with spin–orbit coupling, and its ions at that structure, its Hartree–Fock orbitals and its dipole in small fields, in PySCF, 2 runs (7 to 18 atoms): 498 to 1,099 s each on 8 vCPUs (AMD EPYC).", "ωB97X-D3(BJ) relaxations of a cation, with its vibrations, and its single points in four functionals and with spin–orbit coupling, in PySCF, 2 runs (7 to 18 atoms): 608 to 1,336 s each on 8 vCPUs (AMD EPYC, Intel Xeon).", "ωB97X-D3(BJ) relaxations of an anion, with its vibrations, and its single points in four functionals and with spin–orbit coupling, in PySCF, 2 runs (7 to 18 atoms): 923 to 1,877 s each on 8 vCPUs (AMD EPYC).", "ωB97X-D3(BJ) relaxations of a neutral species, with its vibrations, and its single points in four functionals and with spin–orbit coupling, and its ions at that structure, its Hartree–Fock orbitals and its dipole in small fields, in PySCF, 2 runs (2 to 13 atoms): 21 to 304 s each on 4 vCPUs (AMD EPYC).", "ωB97X-D3(BJ) relaxations of a cation, with its vibrations, and its single points in four functionals and with spin–orbit coupling, in PySCF, 2 runs (2 to 13 atoms): 26 to 242 s each on 4 vCPUs (AMD EPYC).", "ωB97X-D3(BJ) relaxations of an anion, in PySCF, 2 runs (2 to 13 atoms): 14 to 129 s each on 4 vCPUs (AMD EPYC)."]}